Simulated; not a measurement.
{"formula": "Ba16Pt3Au5", "space_group": "Cm", "property": "Mössbauer parameters", "of": {"nucleus": "197Au"}, "method": {"name": "r²SCAN", "program": "dft", "known_error": "Those of linear gold(I) were 11 to 38% too small, and those of square-planar gold(III) up to 1.9 mm/s off, most of all where the measured one is near zero."}, "notes": ["Spin–orbit coupling is left out, which can move the gradients at and beside Pt and Au. In our tests it moved some heavy elements' by next to nothing, and Bi's in Bi₂Se₃ by over half.", "Where the asymmetry is near 1, the signs and Vzz's axis say little.", "The line was fitted to shifts from −1.47 to +2.45 mm/s, so one outside that range may be further off."], "structure": {"cell": {"a": 16.223, "b": 9.315, "c": 15.229, "beta": 90.16}, "sites": [["Ba", "2a", 0, 0, 0], ["Ba", "2a", -0.0008, 0, 0.4974], ["Ba", "2a", 0.1567, 0, 0.2764], ["Ba", "2a", 0.3195, 0, 0.7724], ["Ba", "2a", 0.4818, 0, 0.0147], ["Ba", "2a", 0.5049, 0, 0.5071], ["Ba", "2a", 0.654, 0, 0.2761], ["Ba", "2a", 0.8311, 0, 0.7642], ["Ba", "4b", 0.0804, 0.242, 0.7723], ["Ba", "4b", 0.2326, 0.2628, 0.5094], ["Ba", "4b", 0.2449, 0.2301, 0.0115], ["Ba", "4b", 0.4175, 0.2522, 0.2715], ["Pt", "2a", 0.1614, 0, 0.8894], ["Pt", "4b", 0.077, 0.2512, 0.3884], ["Au", "2a", 0.3267, 0, 0.1516], ["Au", "2a", 0.6599, 0, 0.6495], ["Au", "2a", 0.8261, 0, 0.3875], ["Au", "4b", 0.4095, 0.249, 0.8871]], "relaxed_in": "r²SCAN", "starting_structure": "a calculated one from the Alexandria database"}, "values": {"sites": {"Au1": {"isomer_shift_mm_per_s": null, "quadrupole_splitting_mm_per_s": -0.41, "Vzz_1e21_V_per_m2": -3.88, "asymmetry": 0.02, "Vzz_axis": "at 56° to its shortest bond (to Ba)"}, "Au2": {"isomer_shift_mm_per_s": null, "quadrupole_splitting_mm_per_s": -0.35, "Vzz_1e21_V_per_m2": -3.22, "asymmetry": 0.28, "Vzz_axis": "at 49° to its shortest bond (to Ba)"}, "Au3": {"isomer_shift_mm_per_s": null, "quadrupole_splitting_mm_per_s": 0.42, "Vzz_1e21_V_per_m2": 3.56, "asymmetry": 0.79, "Vzz_axis": "along b"}, "Au4": {"isomer_shift_mm_per_s": null, "quadrupole_splitting_mm_per_s": 0.61, "Vzz_1e21_V_per_m2": 5.0, "asymmetry": 0.97}}}, "ground_state": {"method": "r²SCAN", "program": "dft", "energy_above_hull_meV_per_atom": 0, "magnetic_order": "none", "kind_of_order_is_decided_in_this_method": false}, "notes_on_the_results": {"notes": ["The parameters are for atoms at rest. Velocities are for the γ ray of 77.3 keV. The splitting has the sign of eQVzz, for the ground level's tabulated quadrupole moment Q of +547 mb (Stone, IAEA, INDC(NDS)-0833, 2021). A site's number counts its element's sites in the structure's order.", "At Au1 the isomer shift comes out as +8.60 mm/s.", "At Au2 the isomer shift comes out as +8.65 mm/s.", "At Au3 the isomer shift comes out as +8.76 mm/s.", "At Au4 the isomer shift comes out as +8.79 mm/s.", "At Au4 the asymmetry is so near 1 that the quadrupole splitting and Vzz have no sign.", "By Löwdin's projections in the DFT code, Au1's d orbitals hold 9.71 electrons, and dxy + dx²−y² − (dxz + dyz)/2 − dz² is +0.01, with z along the axis of Vzz; Au3's d orbitals hold 9.70 electrons, and dxy + dx²−y² − (dxz + dyz)/2 − dz² is 0.00, with z along the axis of Vzz; Au4's d orbitals hold 9.69 electrons, and dxy + dx²−y² − (dxz + dyz)/2 − dz² is 0.00, with z along the axis of Vzz. These counts move charge from anions to cations, so they compare only between sites with like neighbours, and to about 0.03 electron. A positive imbalance makes Vzz more positive, but uneven p orbitals, which aren't counted, often outweigh it.", "The isomer shift is against a source in Pt, from the density at the nucleus by a straight line that is fitted to the measured shifts of 12 sites. It misses those by nearly a fifth of their range, so the shift isn't given as a value."]}, "run_times": {"this_property": ["r²SCAN single point with electric field gradients (24 atoms, 180 k-points): 4.5 min on 16 vCPUs (Intel Xeon).", "r²SCAN single point with electric field gradients on a coarser k-mesh as a check (24 atoms, 96 k-points): 2.5 min on 16 vCPUs (Intel Xeon).", "r²SCAN single point (24 atoms, 96 k-points): 1.8 min on 16 vCPUs (AMD EPYC).", "Together these used 2.3 vCPU-hours."]}}